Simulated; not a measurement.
{"formula": "PdPt9Zn2", "space_group": "P4/mmm", "property": "optical response and colour of a metal", "method": {"name": "r²SCAN", "program": "dft", "known_error": "In our tests on 21 metals, its reflectance near 633 nm missed the measured one by 4 percentage points in the median, but by 19 to 28 in copper, TiN and AuAl₂, and in an earlier test by 38 in VN."}, "notes": ["The spectrum is that of independent particles, without local fields or spin–orbit coupling. The free electrons' damping isn't calculated, but taken as 0.1 eV. The transitions between bands are smeared by 0.1 eV, and their lifetimes, which would smooth peaks and dips, are left out.", "A reflectance is a flat surface's at normal incidence, and the colour is that of its mirror reflection in daylight. They and ε are means over polarisations. The film is free-standing and has that mean ε, and the sunlight is AM1.5G. The sphere is far smaller than the wavelength, and a value for a range is a mean over photon energy.", "The lowest plasmon is taken as the first energy at which ε₁ rises through zero with an ε₂ under 2, or under 5 if that zero is sharp."], "values": {"unscreened_plasma_energy_of_free_electrons_eV": 4.71, "least_unscreened_plasma_energy_over_polarisations_eV": 4.36, "polarisation_of_plasmon_and_onset": "across c", "lowest_plasmon_eV": null, "interband_onset_eV": null, "reflectance_percent": {"450 nm": 62, "550 nm": 71, "633 nm": 74, "650 nm": 74}, "permittivity_at_633_nm": {"ε1": -19, "ε2": 23}, "interband_ε2": {"0.5 eV": 150, "0.75 eV": 101, "1 eV": 71, "1.25 eV": 47, "1.5 eV": 34, "2 eV": 22, "3 eV": 12, "5 eV": 4.8}, "plasmonic_quality_−ε1/ε2_at_633_nm": 0.84, "colour_CIELAB": {"L*": 88, "a*": -1, "b*": 7, "C*": 7}, "sunlight_absorbed_by_an_opaque_piece_percent": 26, "daylight_through_a_10_nm_film_percent": 20, "width_of_hyperbolic_range_eV": 0.0, "absorption_of_a_small_sphere_in_water_um2_per_um3": {"400 to 700 nm": 15, "700 to 1350 nm": 2.5}, "mean_interband_ε2_from_800_to_2500_nm": 74}, "structure": {"cell": {"a": 3.915, "c": 11.659}, "sites": [["Pd", "1a", 0, 0, 0], ["Pt", "1c", 0.5, 0.5, 0], ["Pt", "2e", 0, 0.5, 0.5], ["Pt", "2h", 0.5, 0.5, 0.3351], ["Pt", "4i", 0, 0.5, 0.1705], ["Zn", "2g", 0, 0, 0.3343]], "relaxed_in": "r²SCAN", "starting_structure": "a calculated one from the Alexandria database"}, "ground_state": {"method": "r²SCAN", "program": "dft", "energy_above_hull_meV_per_atom": 0, "magnetic_order": "none"}, "notes_on_the_results": {"notes": ["The free electrons' plasma energy is 4.71 eV (4.9 across c and 4.4 along c). The plasmon is given for light polarised across c, where the crystal conducts best. That polarisation's ε₁ first rises through zero at 5.80 eV, but with an ε₂ of 4.5 that is too damped to count as a plasmon. With such a loss a zero counts only if its width is under a fifth of its energy, and this one's width is 4.73 eV. That polarisation has no plasmon up to 24 eV.", "For light polarised across c, the ε₂ of the transitions between bands is already over 1 at 0.3 eV, the lowest energy that is looked at, so no onset is given.", "The absorption of a small sphere of it in water has no strong, clear peak between 0.5 and 5 eV, but rises to 105 μm² per μm³ by 5 eV. The sphere's plasmon needs ε₁ near −3.5 and a small ε₂.", "From 5.65 eV to 5.79 eV, ε₁ is negative for one polarisation and positive for another. But to count as hyperbolic it has to be larger in size than ε₂ in both, and no such range is 0.05 eV wide. Within that stretch it comes nearest at 5.75 eV, where ε is −0.10 + 4.5i across c and 0.09 + 4.4i along c."]}, "run_times": {"this_property": ["r²SCAN single point with independent-particle optics (12 atoms, 324 k-points, 162-point k-mesh for the optics, 209 bands, k·p interpolation between the k-points): 3.3 min on 4 vCPUs (AMD EPYC)."]}}